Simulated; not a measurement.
{"material": "amorphous SiO₂/largely crystalline HfO₂ with an oxide layer of 75% Ba and 25% W", "family": "dipole layers between amorphous silica and largely crystalline hafnia", "design": {"dopant": "W", "codopant": "Ba", "share": 75}, "added_cations_1e14_per_cm2": {"Ba": 5.44, "W": 1.81}, "method": "Learned potentials made this structure. NEP89 quenched the two films, and PET-MAD relaxed them, and then, with every mass set to 25 u, melted the middle of the stack at 5000 K, held it at 3200 K for 4.5 ps, cooled it to 1400 K in 9 ps and then to 100 K, and relaxed it. r²SCAN at 500 eV (PAW, Γ point, dipole correction) then relaxed it for up to 12 steps, towards 0.12 eV/Å. Atoms tagged 0 stayed where the potentials put them, and those tagged 2 moved as one body. The undoped stacks' and crystalline oxides' values were calculated beforehand in the DFT code, with the same PAW files. A threshold shift is the vacuum step of a blank, which is the same stack with a layer of HfO₂, less this stack's.", "check_against_measurements": "This method missed its check: for six elements, differences between mean shifts were 0.32 V off, where 0.25 was allowed and predicting no change gives 0.44. That supports a large change's direction, and not its size. The other quantities are unchecked. No measured shift was compared for Ba. No measured shift was compared for W.", "limits": "There is no silicon channel, gate metal or fixed charge, and the layer was put at the interface by hand. The potentials have no explicit long-range electrostatics. PET-MAD's energies favour large dipoles more than r²SCAN's do, so it probably exaggerates differences between layers. The slab's free faces can set its gap. The melt's height is fixed by an assumed volume for each oxide, which the added thickness mostly repeats.", "note": "This is one small glass. Its step scatters from glass to glass by 0.6 to 1.2 V, depending on the layer, so only the mean of many is a prediction. A state's shares are as the DFT code divides it among the atoms, and another division would give other shares.", "zero_of_the_shifts": "The blank only adds HfO₂ to HfO₂, which should shift nothing, yet its vacuum step lies 0.26 ± 0.05 V from that of the stack with no layer, for an unknown cause. So the zero of these shifts is unsure by about that much, and those from the blank were mostly more negative than the measured ones.", "threshold_shift_of_all_cells_V": {"mean": -1.109, "standard_error": 0.077, "cells": 126, "mean_from_the_stack_with_no_layer": -0.844}, "r2SCAN": {"vacuum_step_hafnia_less_silica_eV": 0.13, "slab_gap_eV": 3.271, "highest_filled_state_shares": {"Si": 0.0, "O": 0.94, "Hf": 0.06, "W": 0.0, "Ba": 0.0}, "lowest_empty_state_shares": {"Si": 0.01, "O": 0.4, "Hf": 0.02, "W": 0.55, "Ba": 0.01}, "threshold_shift_V": -2.042, "largest_force_left_eV_per_angstrom": 0.25, "dopants": {"Ba": {"effective_coordination_number": 5.72, "oxygen_bond_angstrom": 2.752, "share_of_its_oxygens_on_Si": 0.54, "share_of_its_oxygens_on_Hf": 0.39}, "W": {"effective_coordination_number": 4.33, "oxygen_bond_angstrom": 1.842, "share_of_its_oxygens_on_Si": 0.27, "share_of_its_oxygens_on_Hf": 0.45}}, "Si_O_Si_bridges": 42, "oxygens_on_one_Si": 12, "O_O_bonds": 0}, "structure_from_the_learned_potentials": {"cell_angstrom": [10.5, 10.5, 30.0], "elements": "Si Si O O O O Si Si O Si Si Si O O Si O O O O O Si Si Si O Si Si O O Si Si O Si O O O O O Si Si O O O O O O O O O O O Si O Si O O O Si O O O Si O O O O O O O O Si Si O O O O O O O O Hf Hf O Hf Hf O O Hf O O Hf Hf O O O Hf O O O O O O O Hf O O Hf Hf Hf Hf O O Hf Hf O O O Hf Hf O O O O O O Hf O O Hf Hf O O O O Hf O O Hf O O O Hf O Hf O O O W Ba O O W Ba O Ba O Ba O O O O Ba Ba O O", "tags": "01010001011101111101010101100000111011110001101110110101101000011001101012222211222222211221121212121111111222211221222111212212121221111122111111111111111111111111", "positions_angstrom": [[0.085, 1.847, 6.302], [0.959, 7.997, 9.367], [5.733, 1.923, 8.964], [0.813, 2.534, 12.042], [9.48, 2.924, 5.67], [9.494, 8.159, 6.242], [8.336, 3.964, 6.297], [4.52, 7.948, 11.322], [6.788, 7.422, 6.012], [4.183, 3.243, 11.287], [7.042, 1.534, 9.897], [4.298, 0.32, 12.788], [6.843, 3.628, 5.723], [5.371, 4.209, 10.644], [8.074, 9.668, 11.501], [4.168, 9.482, 11.81], [7.831, 5.589, 10.261], [8.402, 6.713, 13.008], [8.656, 5.58, 6.193], [5.866, 7.404, 12.052], [0.212, 9.227, 6.593], [0.25, 3.892, 11.45], [4.4, 2.756, 8.569], [6.991, 4.607, 12.567], [8.275, 7.118, 6.674], [8.616, 6.976, 9.761], [1.186, 8.745, 10.742], [4.267, 8.167, 5.23], [3.259, 9.254, 5.981], [3.869, 7.798, 8.349], [1.657, 8.867, 5.869], [5.261, 3.991, 5.984], [6.454, 3.509, 16.709], [9.424, 10.473, 11.739], [3.369, 6.826, 11.591], [4.216, 2.88, 5.359], [7.549, 9.115, 12.978], [9.86, 9.873, 16.09], [6.941, 4.406, 10.976], [3.408, 2.998, 9.849], [1.594, 2.156, 5.753], [10.28, 0.24, 6.106], [2.362, 7.375, 8.777], [4.746, 7.99, 9.702], [6.433, 7.021, 14.63], [8.092, 7.309, 8.294], [8.439, 1.387, 9.065], [4.42, 1.731, 11.857], [7.466, 2.87, 10.757], [3.715, 9.208, 7.551], [8.358, 5.104, 13.305], [8.273, 8.286, 10.641], [5.203, 6.975, 5.909], [8.146, 4.605, 14.797], [8.313, 3.641, 7.878], [9.276, 8.366, 16.181], [6.98, 7.592, 13.242], [0.012, 2.103, 7.903], [10.245, 6.873, 9.565], [4.516, 6.73, 7.349], [3.172, 1.799, 6.03], [5.078, 5.465, 5.284], [3.427, 1.845, 7.641], [1.31, 5.129, 11.31], [10.044, 3.536, 9.98], [3.462, 0.288, 5.473], [4.916, 3.97, 7.596], [5.384, 0.253, 13.907], [6.935, 0.174, 10.787], [9.313, 2.744, 8.771], [2.587, 5.567, 12.28], [0.502, 9.185, 8.211], [8.696, 0.486, 15.881], [4.282, 4.331, 22.957], [1.805, 2.576, 24.715], [4.614, 6.081, 24.769], [9.864, 2.574, 24.769], [1.806, 6.078, 24.715], [5.982, 2.131, 20.577], [9.966, 7.843, 20.706], [3.171, 9.578, 23.242], [7.054, 9.58, 24.713], [5.759, 7.827, 24.343], [0.508, 4.323, 24.344], [4.282, 0.829, 22.958], [1.754, 7.829, 22.756], [0.507, 7.824, 24.343], [5.732, 4.89, 19.124], [0.845, 9.126, 20.137], [0.51, 0.824, 24.344], [8.422, 9.577, 23.241], [10.465, 6.196, 15.384], [5.909, 7.323, 19.47], [9.534, 0.825, 22.957], [6.262, 2.96, 18.665], [7.004, 7.824, 22.756], [4.706, 1.712, 18.38], [1.805, 9.576, 24.715], [0.961, 2.066, 15.526], [7.056, 6.08, 24.716], [8.518, 2.556, 21.234], [2.282, 0.668, 19.192], [7.492, 6.136, 19.244], [10.371, 5.06, 17.716], [3.04, 2.545, 21.082], [4.237, 6.139, 18.585], [2.167, 4.566, 20.531], [3.171, 6.08, 23.242], [5.757, 0.827, 24.344], [4.613, 9.577, 24.768], [7.052, 2.576, 24.713], [4.325, 1.081, 20.233], [1.816, 9.32, 18.344], [9.865, 6.075, 24.766], [1.754, 4.327, 22.759], [2.728, 0.35, 13.457], [8.421, 2.574, 23.243], [8.422, 6.075, 23.241], [4.611, 2.581, 24.77], [8.576, 9.357, 21.135], [3.459, 6.121, 20.984], [1.05, 7.531, 17.55], [9.532, 4.323, 22.958], [5.774, 10.001, 20.324], [3.172, 2.58, 23.241], [7.004, 0.826, 22.757], [2.752, 4.818, 18.646], [5.756, 4.328, 24.345], [9.492, 4.24, 20.703], [7.002, 4.329, 22.759], [8.462, 6.094, 21.091], [1.754, 0.83, 22.757], [9.533, 7.826, 22.954], [4.668, 8.356, 20.681], [3.352, 9.786, 21.171], [9.773, 0.826, 19.938], [7.727, 0.743, 20.496], [8.218, 4.179, 19.179], [4.283, 7.829, 22.955], [9.864, 9.575, 24.768], [1.026, 1.011, 20.666], [7.512, 1.336, 18.59], [6.593, 5.378, 15.965], [3.521, 8.131, 18.948], [0.225, 10.198, 17.434], [0.499, 5.759, 20.672], [2.254, 0.819, 15.237], [9.319, 1.678, 13.654], [9.171, 7.385, 18.958], [9.596, 4.396, 12.528], [10.021, 6.67, 17.02], [2.282, 4.561, 15.843], [2.118, 5.985, 13.726], [0.396, 7.977, 13.241], [7.891, 6.188, 17.198], [9.748, 2.264, 17.684], [3.478, 4.181, 12.373], [0.619, 3.084, 20.273], [2.751, 10.107, 16.49], [0.455, 10.053, 14.83], [1.21, 0.704, 10.335], [5.97, 0.355, 16.302], [3.552, 1.972, 15.46], [4.705, 5.891, 16.694]]}, "structure_after_r2SCAN": {"cell_angstrom": [10.5, 10.5, 30.0], "elements": "Si Si O O O O Si Si O Si Si Si O O Si O O O O O Si Si Si O Si Si O O Si Si O Si O O O O O Si Si O O O O O O O O O O O Si O Si O O O Si O O O Si O O O O O O O O Si Si O O O O O O O O Hf Hf O Hf Hf O O Hf O O Hf Hf O O O Hf O O O O O O O Hf O O Hf Hf Hf Hf O O Hf Hf O O O Hf Hf O O O O O O Hf O O Hf Hf O O O O Hf O O Hf O O O Hf O Hf O O O W Ba O O W Ba O Ba O Ba O O O O Ba Ba O O", "tags": "01010001011101111101010101100000111011110001101110110101101000011001101012222211222222211221121212121111111222211221222111212212121221111122111111111111111111111111", "positions_angstrom": [[0.085, 1.847, 6.302], [0.978, 8.035, 9.385], [5.733, 1.923, 8.964], [0.859, 2.691, 11.999], [9.48, 2.924, 5.67], [9.494, 8.159, 6.242], [8.336, 3.964, 6.297], [4.564, 8.143, 11.28], [6.788, 7.422, 6.012], [4.233, 3.427, 11.281], [7.039, 1.608, 9.898], [4.361, 0.519, 12.752], [6.843, 3.628, 5.723], [5.428, 4.387, 10.665], [8.21, 9.829, 11.371], [4.199, 9.685, 11.741], [7.882, 5.684, 10.29], [8.472, 6.923, 12.848], [8.656, 5.58, 6.193], [5.977, 7.683, 11.93], [0.212, 9.227, 6.593], [0.298, 4.04, 11.383], [4.4, 2.756, 8.569], [7.111, 4.694, 12.601], [8.275, 7.118, 6.674], [8.66, 7.053, 9.756], [1.217, 8.784, 10.758], [4.267, 8.167, 5.23], [3.259, 9.254, 5.981], [3.869, 7.798, 8.349], [1.657, 8.867, 5.869], [5.261, 3.991, 5.984], [6.382, 4.179, 16.582], [9.54, 10.679, 11.539], [3.463, 6.991, 11.6], [4.216, 2.88, 5.359], [7.763, 9.353, 12.889], [9.979, 10.51, 16.003], [6.999, 4.506, 11.003], [3.462, 3.118, 9.846], [1.594, 2.156, 5.753], [10.28, 0.24, 6.106], [2.362, 7.375, 8.777], [4.756, 8.099, 9.661], [6.52, 7.411, 14.476], [8.092, 7.309, 8.294], [8.417, 1.419, 9.059], [4.557, 1.934, 11.834], [7.463, 2.948, 10.759], [3.715, 9.208, 7.551], [8.454, 5.342, 13.274], [8.356, 8.435, 10.539], [5.203, 6.975, 5.909], [8.296, 5.099, 14.826], [8.313, 3.641, 7.878], [9.578, 8.932, 16.026], [7.105, 7.873, 13.086], [0.012, 2.103, 7.903], [10.272, 6.911, 9.555], [4.516, 6.73, 7.349], [3.172, 1.799, 6.03], [5.078, 5.465, 5.284], [3.427, 1.845, 7.641], [1.378, 5.247, 11.17], [10.036, 3.598, 9.956], [3.462, 0.288, 5.473], [4.916, 3.97, 7.596], [5.424, 0.415, 13.891], [6.957, 0.256, 10.782], [9.313, 2.744, 8.771], [2.582, 5.75, 12.196], [0.502, 9.185, 8.211], [8.755, 1.038, 15.757], [4.396, 5.315, 22.81], [1.919, 3.559, 24.568], [4.728, 7.064, 24.622], [9.978, 3.557, 24.622], [1.919, 7.062, 24.568], [6.054, 3.069, 20.49], [10.03, 8.776, 20.598], [3.285, 10.561, 23.095], [7.168, 10.563, 24.566], [5.873, 8.81, 24.196], [0.621, 5.307, 24.197], [4.395, 1.812, 22.811], [1.868, 8.812, 22.609], [0.62, 8.808, 24.196], [5.757, 5.836, 18.914], [0.908, 10.084, 20.098], [0.624, 1.808, 24.198], [8.536, 10.56, 23.094], [10.762, 6.583, 15.746], [5.971, 8.25, 19.309], [9.648, 1.809, 22.81], [6.288, 3.872, 18.624], [7.118, 8.808, 22.609], [4.703, 2.63, 18.317], [1.919, 10.56, 24.568], [1.096, 2.67, 15.418], [7.17, 7.063, 24.569], [8.665, 3.521, 21.083], [2.31, 1.606, 19.096], [7.531, 7.044, 19.126], [10.271, 5.96, 18.311], [3.154, 3.531, 20.949], [4.282, 7.093, 18.411], [2.254, 5.56, 20.427], [3.284, 7.064, 23.095], [5.87, 1.81, 24.197], [4.727, 10.56, 24.622], [7.166, 3.56, 24.566], [4.386, 2.005, 20.17], [1.905, 10.224, 18.359], [9.978, 7.058, 24.62], [1.868, 5.311, 22.612], [2.776, 0.644, 13.309], [8.535, 3.558, 23.096], [8.535, 7.059, 23.094], [4.725, 3.564, 24.623], [8.678, 10.346, 21.002], [3.579, 7.097, 20.828], [1.155, 8.314, 17.714], [9.646, 5.306, 22.811], [5.876, 10.937, 20.224], [3.285, 3.563, 23.094], [7.118, 1.81, 22.61], [2.83, 5.749, 18.518], [5.87, 5.312, 24.198], [9.596, 5.207, 20.441], [7.115, 5.312, 22.612], [8.545, 7.037, 20.927], [1.868, 1.813, 22.61], [9.646, 8.81, 22.808], [4.782, 9.287, 20.565], [3.449, 10.712, 21.018], [9.858, 1.798, 19.729], [7.827, 1.7, 20.373], [8.089, 5.033, 19.114], [4.396, 8.812, 22.808], [9.978, 10.558, 24.621], [1.065, 2.016, 20.555], [7.541, 2.242, 18.461], [6.701, 6.033, 15.954], [3.63, 9.101, 18.799], [0.295, 10.926, 17.337], [0.61, 6.783, 20.652], [2.31, 1.397, 15.03], [9.228, 1.919, 13.42], [9.167, 8.387, 18.836], [9.682, 4.602, 12.487], [10.174, 7.396, 17.207], [2.69, 5.004, 15.789], [2.018, 6.188, 13.606], [0.432, 8.272, 13.458], [8.01, 6.936, 17.11], [9.736, 3.039, 17.448], [3.493, 4.375, 12.338], [0.743, 4.05, 20.16], [2.842, 10.884, 16.412], [0.55, 10.679, 14.71], [1.399, 0.764, 10.408], [5.921, 1.294, 16.235], [3.666, 2.535, 15.024], [4.796, 6.713, 16.546]]}, "run_times": ["melt and quench of 2 cells with the learned potential PET-MAD, 64 runs (164 atoms): 1,806 to 5,911 s each on 4 vCPUs (AMD EPYC, Intel Xeon).", "r²SCAN relaxation, 127 runs (164 atoms): 127 to 850 s each on 16 vCPUs (AMD EPYC, Intel Xeon).", "HSE06 single point, 4 runs (164 atoms): 457 to 719 s each on 16 vCPUs (AMD EPYC)."]}